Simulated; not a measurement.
{"what": "the Cl 2p, Al 2p and O 1s XPS lines at a defect", "defect": "a vacancy of O", "passivant": "2 Cl", "place": "0.2 Å into the amorphous InGaZnO₄ from interface 1, amorphous InGaZnO₄ under amorphous Al₂O₃", "stack": "amorphous Al₂O₃ on amorphous InGaZnO₄", "model": "The clean cell has 270 atoms and is 11.0 × 11.0 Å in the plane. It repeats 14 Å of amorphous InGaZnO₄ and 11 Å of amorphous Al₂O₃, with no vacuum. The periodic stack has 14 Å of amorphous InGaZnO₄ and 11 Å of amorphous Al₂O₃, with two abrupt interfaces and no hydrogen. Both glasses were melted and quenched together, with walls to keep their cations from mixing, on the learned potential NEP89, and then annealed on the learned potential PET-MAD, while a restraint kept the layers from polarising along the normal. This one was chosen from 8 that r²SCAN relaxed, by their energies, gaps, built-in fields and odd coordinations. r²SCAN aged it by keeping whichever of 630 local disturbances lowered it, and relaxed its atoms and its period at a fixed area. The disorder of so small a cell leaves a built-in field of about 0.4 V/nm in the amorphous InGaZnO₄, in r²SCAN. It is one model of many possible local structures.", "method": "XPS binding energies by ΔSCF in VASP 6.6.1, with plane waves to 420 eV and PAW potentials, in the screened hybrid HSE06, the meta-GGA r²SCAN and the GGA PBEsol, each self-consistent. A binding energy is the total energy with one core electron taken from one atom, less the ground state's, with the atoms held. The valence electrons relax about the hole. The hole is spherical and has no spin, and the other core electrons are frozen, so there are no multiplets, spin–orbit splittings, satellites or widths. The structures were relaxed beforehand in our DFT code's HSE06. The runs have the one k-point (¼, ¼, ¼). The electron leaves the cell, and the hole's periodic images are removed by this study's own solution of Komsa and Pasquarello's model, with the layers' calculated optical permittivities. That leaves a lone hole at its nearest interface, with the thick layer on each side going on for ever, and with any layer of under 8.5 Å between them as it is. No layer has free carriers. The defect has the lowest form that a search found near its site, from starts that were built by rule or proposed by learned potentials. It's named as it was built, and its bonds show what it became. Only a few of the added and near atoms have a hole. Most near ones were picked for a bond to an added atom or for the largest change of their potential in our DFT code, so they aren't typical. Each charge has the spin that a search for lower electronic states found in our DFT code, and keeps it with the hole. Of the charges that stayed at the defect, those given are up to three that HSE06 has lowest as the Fermi level crosses the upper half of the gap of amorphous InGaZnO₄, with the one at its top, and the neutral one of a bare O vacancy. None under −4 was tried, and those over +4 only for some impurities and added protons. The defect's own images are removed by that model too, with static permittivities, and its cell is lined up with the clean stack at the far atoms. The PAW files are Al_GW, Cl_GW, Ga_d, In_d, O and Zn. VASP's warning from BRMIX comes once, as a charged cell's run starts from neutral atoms' densities, and is harmless there. Where mixing didn't settle, a run went on by direct minimisation, and any error from FEXCP is that first try's.", "known_errors": "Against measurements, this study's HSE06 values (r²SCAN's at metals) were off on average by 0.32 eV (28.4%) in 55 shifts of atoms at interfaces or defects (with the right sign in 50 of the 51 of 0.3 eV or more), 0.33 eV (12.1%) in 16 shifts between layers (with the right sign in 16 of the 16 of 0.3 eV or more) and 0.42 eV (42% of a typical shift of 1 eV) in 38 lines counted from another element's or from a metal's Fermi level. Our marks are 25% with nine right signs in ten for each of the first two groups, and 0.5 eV for the third. By those, the first misses. Without GeO₂'s values, whose miss led us to change Ge's PAW file, the first group was 0.29 eV (26.6%) off, and the first misses. 49 more measured values have no calculated one. A measured peak's assignment to a bonding is itself often inferred, and some were measured on another shell, as Ga's and Ge's 3d. Of the shifts in the first two groups, O's 12 were 0.50 eV (32.1%) off. As a test of the frozen core, HSE06's shifts between gas molecules were set against all-electron ΔSCF in PySCF: Cl 2p was, on average over 2 shifts, 0.04 eV (4%) too large; Al 2p was, on average over 2 shifts, 0.15 eV (12%) off; O 1s was, on average over 15 shifts, 0.02 eV (1%) off. In r²SCAN, a cell of twice the area moved six shifts in three clean stacks by up to 0.04 eV (4% of a shift of 1 eV), and a 4 × 4 mesh of k-points by up to 0.01. A shift between two layers includes this model's interface dipole. Its error can only be judged from the band offsets, which have the functional's own error too. In our DFT code's HSE06 its barrier for holes from amorphous InGaZnO₄ into amorphous Al₂O₃, as a mean over its interfaces, is 1.21 eV (127%) under one laboratory's measurement, and has the opposite sign, so which side's band edge is the higher is probably wrong here. Over this study's defects the size checks average 0.02, 0.03 and 0.07 eV at charges 0, ±1 and ±2 (about 9, 3 and 6% of the initial-state changes), though far-reaching forms have none. At ±3 and ±4, where few have one, the correction for the defect's images averages 0.4 eV (25%). No higher charge has one, so those are the least sure. ", "notes": ["With the defect in charge +2, 14 bonds beyond the defect's own atoms have formed or broken, so the changes include a rearrangement of the stack.", "With the defect in charge 0, 6 bonds beyond the defect's own atoms have formed or broken, so the changes include a rearrangement of the stack.", "No value is given where a run didn't converge or gave no result. That is so in HSE06 for Cl272 in charge +2.", "No value is given where the hole pulls an empty level under the filled ones, and draws electrons into it, which sudden photoemission need not do. That is so in r²SCAN and PBEsol for Cl272 in charge +2."], "conventions": "A shift is positive where the binding energy is higher, and counts from a layer's mean line in the clean stack: Al 2p and O 1s from that of the amorphous Al₂O₃ and O 1s from that of the amorphous InGaZnO₄. A mean line is that of the layer's regular inner atoms, with their mean initial state and the mean screening of up to three of them. A shift's initial-state part is that of the core's Kohn–Sham level in the ground state, and its final-state part is the rest, which comes from how the hole is screened. Where both layers have an element, each atom's shift counts from the layer in which it lies. No shift between the two layers is given, since this model's interface dipole is probably far from a real stack's. Each binding energy is calculated as a difference from the same line in a gas, and put on an absolute scale by the measured Cl 2p₃/₂ at 207.22 eV in HCl (as given in Jolly, Lawrence Berkeley Laboratory report LBL-2565, 1974, on an old scale that is probably about 0.2 eV low), Al 2p at 79.33 eV in Al(C₅H₇O₂)₃ (as given in Schaaf, Lawrence Berkeley Laboratory preprint LBL-4176, 1975, on an old scale that is probably about 0.2 eV low) and O 1s at 539.9 eV in H₂O (as given in Huang, J. Chem. Theory Comput., 20, 7990, 2024). A shift uses no measured value. The valence edge of amorphous InGaZnO₄ is its bulk's, at the layer's middle in the clean stack, in each functional's own bands, and a crystal's includes spin–orbit coupling. Its distance from this cell's last filled level is our DFT code's, with r²SCAN's for PBEsol. A measurement from the Fermi level is higher by that level's height over the edge. An IAO charge is an atom's charge in our DFT code's intrinsic atomic orbitals, in HSE06, without the hole. Atoms keep their numbers in the clean stack. A depth counts from the plane that divides two layers, which an interface's own atoms can lie on either side of. Interface 1 is amorphous InGaZnO₄ under amorphous Al₂O₃. Interface 2 is amorphous InGaZnO₄ over amorphous Al₂O₃. Added atoms follow the last. A change is an atom's binding energy with the defect, less its own in the clean stack. Places in Å count from the defect's centre, with z across the layers. In the model of the images the defect is three Gaussian charges of either sign, at that centre and 4 Å above and below it, which add up to its own and are fitted to the far atoms' levels.", "mean_lines_of_the_clean_stack": [{"line": "O 1s", "layer": "amorphous InGaZnO₄", "inner_atoms": 45, "of_which_a_hole_counts_in_the_mean": 3, "shift_eV": "the zero", "O 1s binding energy from the valence edge of amorphous InGaZnO₄, eV": {"HSE06": 527.74, "r²SCAN": 528.57, "PBEsol": 528.93}, "standard_deviation_of_their_initial_state_shifts_in_PBEsol_eV": 0.34, "slope_of_the_layer's_initial_state_shifts_along_z_in_PBEsol_eV_per_nm": -0.08, "part of the line that is screening by the other layers, in the continuum model, eV": 0.02}, {"line": "Al 2p", "layer": "amorphous Al₂O₃", "inner_atoms": 25, "of_which_a_hole_counts_in_the_mean": 3, "shift_eV": "the zero", "Al 2p binding energy on a scale that puts the mean O 1s line of the amorphous Al₂O₃ at 531 eV, eV": {"HSE06": 74.56, "r²SCAN": 74.51, "PBEsol": 74.42}, "standard_deviation_of_their_initial_state_shifts_in_PBEsol_eV": 0.38, "slope_of_the_layer's_initial_state_shifts_along_z_in_PBEsol_eV_per_nm": 0.22, "part of the line that is screening by the other layers, in the continuum model, eV": -0.04}, {"line": "O 1s", "layer": "amorphous Al₂O₃", "inner_atoms": 40, "of_which_a_hole_counts_in_the_mean": 3, "shift_eV": "the zero", "standard_deviation_of_their_initial_state_shifts_in_PBEsol_eV": 0.42, "slope_of_the_layer's_initial_state_shifts_along_z_in_PBEsol_eV_per_nm": 0.22, "part of the line that is screening by the other layers, in the continuum model, eV": -0.05}], "the_same_atoms_in_the_clean_stack": [{"atom": "Al179", "place": "0.1 Å into the amorphous InGaZnO₄ from interface 1", "bonds_angstrom": {"O112": 1.763, "O62": 1.83, "O134": 1.879, "O106": 1.894, "O216": 1.895}, "iao_charge": 1.26, "Al 2p shift, eV": {"HSE06": -0.54, "r²SCAN": -0.55, "PBEsol": -0.54}, "parts_of_PBEsol's_shift_eV": {"initial_state": -0.35, "final_state": -0.19}}, {"atom": "O130", "place": "1.9 Å into the amorphous InGaZnO₄ from interface 1", "bonds_angstrom": {"Al149": 1.815, "In31": 2.015, "In40": 2.154}, "bond_angles_degrees": [98, 113, 138], "iao_charge": -0.87, "O 1s shift, eV": {"HSE06": -1.1, "r²SCAN": -1.07, "PBEsol": -1.03}, "parts_of_PBEsol's_shift_eV": {"initial_state": -1.48, "final_state": 0.45}}], "with_the_defect": [{"charge": "+2", "net_spin_moment_mu_B": 0, "Fermi levels at which our DFT code's HSE06 has it lowest of the charges that stayed at the defect, in eV over the valence edge of amorphous InGaZnO₄ where that layer comes nearest, in a gap of 2.62 eV": [0.0, 1.43], "place": "1.2 Å into the amorphous InGaZnO₄ from interface 1", "new_bonds_angstrom": {"Ga6–O258": 2.16, "Ga11–O264": 1.92, "In31–O218": 2.29, "In31–Cl272": 2.85, "In38–O266": 2.23, "Zn44–O104": 2.3, "Zn47–O268": 2.0, "Zn47–Cl271": 2.36, "Zn60–O126": 2.18, "O82–Al176": 2.23, "O112–Cl272": 1.65, "Al178–O199": 2.0, "Al179–Cl271": 2.49}, "broken_bonds_angstrom": {"In31–O112": 3.34, "In38–O138": 3.34, "Zn44–O264": 3.19, "Zn47–O266": 3.69, "Zn60–O68": 2.67, "Zn60–O129": 2.64, "O82–Al149": 2.67, "Al150–O199": 2.75}, "atoms_with_a_hole": [{"atom": "Cl271", "which": "added", "place": "0.5 Å into the amorphous InGaZnO₄ from interface 1", "bonds_angstrom": {"Zn47": 2.356, "Al179": 2.49}, "bond_angles_degrees": [141], "iao_charge": -0.35, "Cl 2p₃/₂ binding energy from the valence edge of amorphous InGaZnO₄, eV": {"HSE06": 196.59, "r²SCAN": 197.4, "PBEsol": 197.66}}, {"atom": "Cl272", "which": "added", "place": "2.9 Å into the amorphous InGaZnO₄ from interface 1", "bonds_angstrom": {"O112": 1.653, "In31": 2.851}, "bond_angles_degrees": [92], "iao_charge": 0.33}, {"atom": "Al179", "which": "bonded to the added Cl", "place": "at interface 1", "bonds_angstrom": {"O134": 1.785, "O62": 1.807, "O106": 1.809, "O112": 1.865, "Cl271": 2.49}, "iao_charge": 1.25, "Al 2p shift, eV": {"HSE06": 0.99, "r²SCAN": 0.92, "PBEsol": 0.83}, "parts_of_PBEsol's_shift_eV": {"initial_state": 1.05, "final_state": -0.22}, "change_eV": {"HSE06": 1.52, "r²SCAN": 1.47, "PBEsol": 1.38}, "parts_of_PBEsol's_change_eV": {"initial_state": 1.4, "final_state": -0.02}}, {"atom": "O130", "which": "4.5 Å from the defect's centre", "place": "2.0 Å into the amorphous InGaZnO₄ from interface 1", "bonds_angstrom": {"Al149": 1.758, "In31": 1.996, "In40": 2.146}, "bond_angles_degrees": [98, 124, 130], "iao_charge": -0.86, "O 1s shift, eV": {"HSE06": -0.08, "r²SCAN": -0.08, "PBEsol": -0.1}, "parts_of_PBEsol's_shift_eV": {"initial_state": -0.59, "final_state": 0.49}, "change_eV": {"HSE06": 1.02, "r²SCAN": 0.99, "PBEsol": 0.93}, "parts_of_PBEsol's_change_eV": {"initial_state": 0.89, "final_state": 0.04}}], "near_atoms_angstrom": {"Cl271": [-0.77, -0.02, 0.66], "Cl272": [1.12, 0.1, -1.67], "O112": [1.7, 1.03, -0.44], "Al179": [1.65, 0.16, 1.21], "O106": [1.55, -1.63, 0.99], "Ga11": [-0.05, -2.59, 0.9], "O62": [1.2, 1.66, 2.12], "Zn47": [-2.76, 1.23, 0.72], "O85": [-1.68, -0.42, -2.72], "O266": [-0.56, 2.74, -1.83], "Zn59": [1.23, 2.95, -1.03], "Al192": [-0.43, 1.88, 2.92], "O101": [-0.8, -2.35, 2.6], "O246": [-3.6, 0.26, -0.61], "O215": [-0.45, 0.25, 3.78], "O226": [-2.15, 1.85, 2.56], "Al164": [-1.65, -1.04, 3.47], "O70": [1.97, -2.69, -2.47], "In31": [3.49, -1.49, -1.71], "O130": [4.39, 0.06, -0.85], "Zn56": [2.26, 1.46, -4.08], "O206": [3.34, -0.28, -3.58]}, "PBEsol's initial-state changes of the near atoms' lines, with no hole, eV": {"O112 1s": 3.11, "Al179 2p": 1.4, "O106 1s": 0.73, "Ga11 2p": 0.54, "O62 1s": 0.7, "Zn47 2p": 0.99, "O85 1s": 0.29, "O266 1s": 0.6, "Zn59 2p": 0.56, "Al192 2p": 0.39, "O101 1s": -0.07, "O246 1s": 0.36, "O215 1s": 0.28, "O226 1s": 0.33, "Al164 2p": 0.14, "O70 1s": 0.24, "In31 3d": 0.61, "Zn56 2p": 0.31, "O206 1s": 0.14}}, {"charge": "0", "net_spin_moment_mu_B": 0, "Fermi levels at which our DFT code's HSE06 has it lowest of the charges that stayed at the defect, in eV over the valence edge of amorphous InGaZnO₄ where that layer comes nearest, in a gap of 2.62 eV": [1.43, 2.62], "place": "0.9 Å into the amorphous InGaZnO₄ from interface 1", "new_bonds_angstrom": {"Ga7–Cl272": 2.48, "Ga11–O264": 2.08, "Ga11–Cl271": 2.41, "In40–Cl272": 2.6, "Zn47–O105": 2.2, "Zn47–O268": 2.05, "Zn47–Cl271": 2.46, "Zn59–Cl272": 2.62, "O82–Al176": 2.0, "O105–Al153": 2.11}, "broken_bonds_angstrom": {"In38–O138": 2.92, "In40–O105": 3.24, "Zn44–O264": 2.87, "Zn47–O266": 3.12, "O82–Al149": 2.69}, "atoms_with_a_hole": [{"atom": "Cl271", "which": "added", "place": "0.6 Å into the amorphous InGaZnO₄ from interface 1", "bonds_angstrom": {"Ga11": 2.409, "Zn47": 2.461}, "bond_angles_degrees": [142], "iao_charge": -0.31, "Cl 2p₃/₂ binding energy from the valence edge of amorphous InGaZnO₄, eV": {"HSE06": 195.99, "r²SCAN": 196.82, "PBEsol": 197.11}}, {"atom": "Cl272", "which": "added", "place": "1.8 Å into the amorphous InGaZnO₄ from interface 1", "bonds_angstrom": {"Ga7": 2.481, "In40": 2.601, "Zn59": 2.617}, "bond_angles_degrees": [86, 131, 134], "iao_charge": -0.21, "Cl 2p₃/₂ binding energy from the valence edge of amorphous InGaZnO₄, eV": {"HSE06": 195.98, "r²SCAN": 196.78, "PBEsol": 197.05}}, {"atom": "Al179", "which": "1.3 Å from the defect's centre", "place": "0.1 Å into the amorphous InGaZnO₄ from interface 1", "bonds_angstrom": {"O112": 1.746, "O134": 1.807, "O62": 1.821, "O106": 1.822}, "iao_charge": 1.23, "Al 2p shift, eV": {"HSE06": -0.13, "r²SCAN": -0.16, "PBEsol": -0.18}, "parts_of_PBEsol's_shift_eV": {"initial_state": 0.01, "final_state": -0.19}, "change_eV": {"HSE06": 0.41, "r²SCAN": 0.38, "PBEsol": 0.36}, "parts_of_PBEsol's_change_eV": {"initial_state": 0.37, "final_state": -0.01}}, {"atom": "O130", "which": "4.2 Å from the defect's centre", "place": "2.0 Å into the amorphous InGaZnO₄ from interface 1", "bonds_angstrom": {"Al149": 1.757, "In31": 2.051, "In40": 2.162}, "bond_angles_degrees": [112, 114, 127], "iao_charge": -0.88, "O 1s shift, eV": {"HSE06": -0.67, "r²SCAN": -0.66, "PBEsol": -0.63}, "parts_of_PBEsol's_shift_eV": {"initial_state": -1.07, "final_state": 0.44}, "change_eV": {"HSE06": 0.43, "r²SCAN": 0.42, "PBEsol": 0.4}, "parts_of_PBEsol's_change_eV": {"initial_state": 0.41, "final_state": -0.01}}], "near_atoms_angstrom": {"Al179": [0.85, -0.65, 0.77], "O112": [0.91, -0.28, -0.93], "O62": [0.29, 0.81, 1.71], "Cl271": [-1.76, -0.89, 0.28], "Zn59": [0.41, 1.62, -1.27], "O106": [0.63, -2.46, 0.75], "Al192": [-1.34, 1.04, 2.52], "O84": [0.94, 3.21, -0.07], "Ga11": [-1.06, -3.18, 0.48], "Cl272": [3.01, 1.73, -0.98], "O215": [-1.38, -0.57, 3.42], "Zn47": [-3.75, 0.55, 0.37], "O130": [3.91, -0.86, -1.11], "O241": [1.13, 2.43, -3.23], "O101": [-1.76, -3.2, 2.23], "Al164": [-2.59, -1.88, 3.16], "Ga7": [2.64, 4.07, -0.23], "Ga2": [2.86, 3.19, -3.24], "In40": [5.02, 0.64, -2.21], "O119": [4.5, 3.58, 0.31], "O90": [4.39, 2.21, -3.46]}, "PBEsol's initial-state changes of the near atoms' lines, with no hole, eV": {"Al179 2p": 0.37, "O112 1s": 0.09, "O62 1s": 0.36, "Zn59 2p": -0.11, "O106 1s": 0.28, "Al192 2p": 0.19, "O84 1s": -0.41, "Ga11 2p": 0.43, "O215 1s": -0.01, "Zn47 2p": 0.36, "O130 1s": 0.41, "O241 1s": -0.08, "O101 1s": -0.21, "Al164 2p": -0.12, "Ga7 2p": -0.05, "Ga2 2p": 0.0, "In40 3d": 0.33, "O119 1s": -0.26, "O90 1s": -0.07}}], "agreement_of_the_functionals_on_the_changes": {"margin": 0.1, "all methods": {"on_each_atom's_sign": {"agree": 4, "disagree": 0}, "on_each_pair's_order": {"agree": 5, "disagree": 0, "too_close_to_tell": 1}}, "r²SCAN against HSE06": {"on_each_atom's_sign": {"agree": 4, "disagree": 0}, "on_each_pair's_order": {"agree": 5, "disagree": 0, "too_close_to_tell": 1}, "mean_difference": -0.03, "mean_absolute_difference_as_percent_of_the_mean_size": 3.6, "mean_absolute_difference_in_changes_between_atoms_as_percent_of_their_mean_size": 3.1}, "PBEsol against HSE06": {"on_each_atom's_sign": {"agree": 4, "disagree": 0}, "on_each_pair's_order": {"agree": 5, "disagree": 0, "too_close_to_tell": 1}, "mean_difference": -0.0775, "mean_absolute_difference_as_percent_of_the_mean_size": 9.2, "mean_absolute_difference_in_changes_between_atoms_as_percent_of_their_mean_size": 9.4}}, "median minutes for one hole on 32 CPUs, with each functional starting from the last one's orbitals": {"PBEsol": 7.3, "r²SCAN": 5.7, "HSE06": 58.0}, "run_times": ["single points of the ground state in VASP, in PBEsol, then r²SCAN, then HSE06, 3 runs (270 to 271 atoms): 4,273 to 6,063 s each on 32 vCPUs (AMD EPYC, Intel Xeon).", "single points with a core hole in VASP, in PBEsol, then r²SCAN, then HSE06, 19 runs (270 to 271 atoms): 3,153 to 10,243 s each on 32 vCPUs (AMD EPYC, Intel Xeon).", "single points with a core hole in VASP, in PBEsol, then r²SCAN (271 atoms): 2,173 s on 32 vCPUs (Intel Xeon)."]}